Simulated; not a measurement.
{"formula": "Am6WO12", "space_group": "R-3", "property": "relaxed structure and formation energy", "method": {"name": "r²SCAN", "program": "dft", "known_error": "On compounds of Pa to Cm in our tests, with or without rVV10, it missed over 50 measured formation enthalpies by 0.07 to 0.08 eV per atom and 147 volumes by 2.2% on average."}, "notes": ["DFT took every step of the relaxation. No distortion of lower symmetry was looked for, except any that an order of spins or orbitals brings, so the crystal may be unstable against one.", "The values with spin–orbit coupling rest on a further run, with no atom moved and the spins started along c. All the others leave it out. With Pa to Cm we haven't tested the coupling's effect on the formation energy against measurement, and it can differ much between functionals and between programs.", "The hull is built from a list of measured and predicted phases of these elements, in the same method. Most of those were relaxed by a learned potential and then loosely by DFT, which in a few left the potential's cell as it was.", "In our tests the cohesive energies of 22 transition metals missed by 0.4 eV per atom on average, and a compound carries its elements' errors in proportion.", "In our tests the cohesive energies of Th to Cm missed by up to 1 eV per atom.", "The density takes Am's mass number as 243.", "A label such as O1 counts that element's sites, in the structure's order.", "The formation energy is relative to distorted double hcp Am (antiferromagnetic in r²SCAN, unlike the real metal), bcc W and O₂ molecules.", "Our list of phases has no other structure of this formula, so none was compared.", "Nearly all the compounds of Am from which the hull is built are copies of like elements' compounds, so a missing competing phase is likelier than usual.", "A partly filled 5f shell has several states in r²SCAN, and a calculation can end in one that is up to 0.1 eV per atom above the lowest, with another gap and another ranking of the magnetic orders. In our tests against measurement, r²SCAN bound trivalent americium too weakly, by about 0.8 eV for each Am atom, and tetravalent by 0.4. So it can make americium divalent where it really isn't.", "The moments on americium are the spins alone, without the orbital moment. In trivalent americium, the usual kind, the orbital moment cancels the spin, so americium may really have no moment.", "Americium has no stable isotope, so this crystal is radioactive.", "Its two gaps alone don't show whether spin–orbit coupling has inverted the bands.", "r²SCAN can choose the wrong magnetic order, or give one to a crystal that really has none."], "caution": "Some of these results are doubtful; see the notes after them.", "values": {"formation_energy_eV_per_atom": -3.129, "energy_above_hull_meV_per_atom": 0, "cohesive_energy_eV_per_atom": 6.06, "band_gap_eV": 0.09, "gap_is_direct": true, "least_direct_gap_eV": 0.09, "density_g_per_cm3": 10.9, "volume_Å3_per_atom": 14.71, "magnetic_order": "ferromagnetic", "kind_of_order_is_decided_in_this_method": true, "net_moment_μB_per_formula_unit": 36.0, "formation_energy_with_spin_orbit_eV_per_atom": -3.172, "band_gap_with_spin_orbit_eV": 0.05, "dimensions_of_bonding": 3, "is_polar": false, "nearest_neighbours_Å": {"W–O": 1.94, "Am–O": 2.24}, "neighbours": {"Am": "7 O at 2.24 to 2.66 Å", "W": "6 O at 1.94 Å [WO₆ octahedron, angles 86 to 94°]", "O1": "4 Am at 2.24 to 2.43 Å", "O2": "1 W at 1.94 Å and 3 Am (1 at 2.44, 1 at 2.52 and 1 at 2.66 Å)"}, "shortest_distances_of_other_pairs_Å": {"Am–W": 3.64, "Am–Am": 3.65}, "lowest_mixture_of_other_formulas": [{"formula": "Am2O3", "space_group": "Ia-3", "share_of_atoms": 0.526, "formation_energy_eV_per_atom": -3.215}, {"formula": "Am2WO6", "space_group": "C2/c", "share_of_atoms": 0.474, "formation_energy_eV_per_atom": -2.972, "structure_is_by_analogy": true}], "energy_above_that_mixture_meV_per_atom": -28}, "structure": {"cell": {"a": 10.004, "c": 9.677}, "sites": [["Am", "18f", 0.0478, 0.2571, 0.6513], ["W", "3a", 0, 0, 0], ["O", "18f", 0.0334, 0.226, 0.4016], ["O", "18f", 0.0404, 0.1803, 0.8918]], "relaxed_in": "r²SCAN", "before_relaxation": {"source": "a guess, made by putting other elements into another crystal's structure, with its cell estimated from like compounds, by learned potentials and a fit to DFT's volumes", "space_group": "R-3", "cell": {"a": 10.058, "c": 9.63}, "sites": [["Am", "18f", 0.0433, 0.2549, 0.644], ["W", "3a", 0, 0, 0], ["O", "18f", 0.0345, 0.2246, 0.4022], ["O", "18f", 0.0369, 0.1803, 0.8896]]}}, "notes_on_the_results": {"notes": ["Through its 7 O, Am shares edges with 8 Am and 1 W, and corners with 2 Am and 1 W. Through its 6 O, W shares edges with 6 Am, and corners with 6 Am.", "The relaxed crystal is itself among the listed phases, one built by analogy with a form of Gd₆WO₁₂.", "The gap depends on the magnetic order: on the k-points of the final runs in r²SCAN, an order with opposed spins at +11.7 meV per Am has a gap of about 0.4 eV, where the given order has none.", "The band gap is direct, at Γ. Both edges of the gap belong to the majority spin. r²SCAN puts the filled 5f levels of americium too high and the empty ones too low, so the real gap may be much wider than r²SCAN's, as it was by 1.5 to 2 eV in our tests of three dioxides."]}, "run_times": {"relaxation_and_ground_state": ["r²SCAN single point (19 atoms, 54 k-points, spin-polarised): 1.8 min on 4 vCPUs (Intel Xeon).", "r²SCAN single point, 16 runs (spin-polarised): from 12 s (19 atoms, 100 k-points, light settings) to 2.2 min (76 atoms, 32 k-points, light settings) on 16 vCPUs, summing to 13 min.", "r²SCAN relaxation, 2 runs (spin-polarised): 3.3 min (38 atoms, 50 k-points, 5 steps) and 3.9 min (19 atoms, 160 k-points, 7 steps) on 16 vCPUs (Intel Xeon).", "r²SCAN single point with band energies, 3 runs (19 atoms, spin-polarised): from 58 s (5×5×5 k-mesh, bands at 17 k-points) to 1.9 min (324 k-points, bands at 18 k-points) on 16 vCPUs (Intel Xeon), summing to 4.7 min.", "r²SCAN+SOC single point with band energies, 2 runs (19 atoms, 5×5×5 k-mesh): 3.7 min (bands at 17 k-points) and 15 min (with a search for the band edges over many further k-points) on 16 vCPUs.", "Together these used 12 vCPU-hours."]}}